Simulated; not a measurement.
{"formula": "NiRhBO5", "space_group": "P-1", "property": "magnetic moments under pressure", "method": {"name": "r²SCAN+U (U = 2.4 eV on Ni), from cells of slightly less and more volume with the shape and atoms relaxed, at 0 K", "program": "dft", "known_error": "In our tests of r²SCAN on three strongly magnetic metals, the net moment's fall with pressure was within 12% of the measured one in two of them, but three times too small in YFe₂, and in 29 crystals whose d ln m/d ln V was 1 or more, another meta-GGA found no magnetic order in half, and typically differed by a factor of two in the rest."}, "notes": ["The remaining notes are on the crystal's structure and ground state.", "r²SCAN+U can choose the wrong magnetic order, or give one to a crystal that really has none.", "With a U, an order of the d orbitals can distort a crystal far more than it really does."], "caution": "The crystal's structure or ground state is in some doubt; see the notes after the results.", "structure": {"cell": {"a": 4.935, "b": 5.168, "c": 6.849, "alpha": 106.57, "beta": 101.43, "gamma": 108.44}, "sites": [["Ni", "2i", 0.3502, 0.7093, 0.2974], ["Rh", "1a", 0, 0, 0], ["Rh", "1b", 0, 0, 0.5], ["B", "2i", 0.3024, 0.6819, 0.7427], ["O", "2i", 0.0289, 0.6486, 0.8072], ["O", "2i", 0.0819, 0.8953, 0.2369], ["O", "2i", 0.3125, 0.4029, 0.6191], ["O", "2i", 0.3279, 0.8704, 0.6089], ["O", "2i", 0.4385, 0.201, 0.0607]], "relaxed_in": "r²SCAN+U (U = 2.4 eV on Ni)", "starting_structure": "a calculated one from the Alexandria database"}, "values": {"log_moment_slope_with_log_volume": 1.26, "hydrostatic_bulk_modulus_GPa": 166}, "ground_state": {"method": "r²SCAN+U", "program": "dft", "energy_above_hull_meV_per_atom": 146, "magnetic_order": "ferrimagnetic"}, "notes_on_the_results": {"notes": ["With 2% less and more volume (steps of 0.02 in ln V), and the shape and atoms relaxed, in the same magnetic order, the pressure changes by +3.41 and −3.24 GPa, which is a bulk modulus of 166 GPa. Each 1% of volume changes a by 0.32%, b by 0.23% and c by 0.47%, and the angles too.", "The integral of the spin density's size, which is 0.37 μB per atom, changes by −2.66% when squeezed and by +2.39% when stretched, so d ln m/d ln V is 1.26. The net moment changes by −0.030 and +0.033 μB per formula unit.", "The remaining notes are on the crystal's structure and ground state.", "The crystal's relaxation moved far from the starting structure.", "The crystal's relaxation began in space group C2/c with 16 atoms in the primitive cell, and didn't keep that symmetry.", "The crystal comes out as a metal with its U, which suits insulators: a U favours moments, and an order of charges or orbitals that would open a gap can be missed.", "The ground state leaves out spin–orbit coupling, which is strong on Rh, and can change or remove the moments, and with them the order and any gap."]}, "run_times": {"this_property": ["r²SCAN+U relaxation in a fixed cell, 11 runs (16 atoms, 630 k-points, spin-polarised): from 58 s (2 steps) to 7.6 min (7 steps) on 16 vCPUs, summing to 27 min."]}}